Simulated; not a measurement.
{"formula": "NiCu6Zn12", "space_group": "R-3", "property": "relaxed structure and formation energy", "method": {"name": "r²SCAN", "program": "dft", "known_error": "On alloys and other crystals with few anions or none in our tests, it missed measured formation enthalpies by 0.05 eV per atom and volumes by 1.5% on average. Its competing phases and elements may have used any of our builds. Put on one zero, their energies agreed within 0.13 meV per atom in nine of ten, but about one magnetic run in fifty ended in another state."}, "notes": ["A learned potential took the relaxation's first steps, and DFT finished it. No distortion of lower symmetry was looked for, except any that an order of spins or orbitals brings, so the crystal may be unstable against one.", "The hull is built from a list of measured and predicted phases of these elements, in the same method. Most of those were relaxed by a learned potential and then loosely by DFT, which in a few left the potential's cell as it was.", "In our tests the cohesive energies of 22 transition metals missed by 0.4 eV per atom on average, and a compound carries its elements' errors in proportion.", "The states at the Fermi level are averaged over about 0.1 eV.", "A label such as Zn1 counts that element's sites, in the structure's order.", "The formation energy is relative to ferromagnetic fcc Ni, fcc Cu and hcp Zn.", "Our list of phases has no other structure of this formula, so none was compared."], "values": {"formation_energy_eV_per_atom": -0.108, "energy_above_hull_meV_per_atom": 33, "cohesive_energy_eV_per_atom": 2.51, "band_gap_eV": 0.0, "states_at_fermi_level_per_eV_per_atom": 0.28, "unenhanced_sommerfeld_coefficient_mJ_per_K2_per_mol_of_atoms": 0.65, "density_g_per_cm3": 8.21, "volume_Å3_per_atom": 13.04, "magnetic_order": "none", "dimensions_of_bonding": 3, "is_polar": false, "nearest_neighbours_Å": {"Ni–Zn": 2.5, "Cu–Zn": 2.51, "Ni–Cu": 2.51}, "neighbours": {"Ni": "6 Zn at 2.50 Å and 6 Cu at 2.51 Å [icosahedron]", "Cu": "1 Ni at 2.51 Å, 9 Zn at 2.51 to 2.77 Å and 2 Cu at 2.60 Å [distorted icosahedron]", "Zn1": "1 Ni at 2.50 Å, 6 Zn at 2.54 to 3.03 Å and 5 Cu at 2.57 to 2.77 Å", "Zn2": "4 Cu at 2.51 to 2.64 Å and 8 Zn at 2.56 to 3.03 Å"}, "lowest_mixture_of_other_formulas": [{"formula": "Cu5Zn8", "space_group": "I-43m", "share_of_atoms": 0.821, "formation_energy_eV_per_atom": -0.126, "structure_is_from": "the Materials Project"}, {"formula": "Ni16Zn53", "space_group": "Cmce", "share_of_atoms": 0.137, "formation_energy_eV_per_atom": -0.201, "structure_is_from": "the Materials Project"}, {"formula": "NiZn", "space_group": "P4/mmm", "share_of_atoms": 0.042, "formation_energy_eV_per_atom": -0.254, "structure_is_from": "the Materials Project"}], "energy_above_that_mixture_meV_per_atom": 33}, "structure": {"cell": {"a": 8.89, "c": 10.862}, "sites": [["Ni", "3a", 0, 0, 0], ["Cu", "18f", 0.0247, 0.4346, 0.7029], ["Zn", "18f", 0.0333, 0.1848, 0.8171], ["Zn", "18f", 0.061, 0.8477, 0.4116]], "relaxed_in": "r²SCAN", "before_relaxation": {"source": "a calculated one from the Alexandria database", "space_group": "R-3", "cell": {"a": 9.025, "c": 11.056}, "sites": [["Ni", "3a", 0, 0, 0], ["Cu", "18f", 0.0247, 0.4345, 0.7026], ["Zn", "18f", 0.033, 0.1846, 0.8173], ["Zn", "18f", 0.0609, 0.8483, 0.4112]]}}, "notes_on_the_results": {"notes": ["The relaxed crystal is itself among the listed phases, one from Alexandria.", "No lower state came from starting with parallel or opposed spins."]}, "run_times": {"relaxation_and_ground_state": ["The learned potential PET-OMat, first guess at the structure, which DFT may not use (19 atoms): 7 s on 4 vCPUs (Intel Xeon).", "r²SCAN single point, 2 runs (19 atoms): 16 s (128 k-points, light settings) and 30 s (54 k-points, spin-polarised) on 4 vCPUs.", "r²SCAN single point, 6 runs: from 9 s (19 atoms, 128 k-points, spin-polarised, light settings) to 52 s (38 atoms, 64 k-points, spin-polarised, light settings) on 16 vCPUs, summing to 2.0 min.", "r²SCAN relaxation, 2 runs (19 atoms): 14 s (175 k-points, 5 steps) and 26 s (432 k-points, 4 steps) on 16 vCPUs (AMD EPYC).", "r²SCAN single point with band energies (19 atoms, 196 k-points, bands at 148 k-points): 25 s on 16 vCPUs (AMD EPYC).", "Together these used 52 vCPU-minutes."]}}